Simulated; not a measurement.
{"formula": "Pt", "space_group": "Fm-3m", "property": "relaxed structure and ground state", "method": {"name": "B3LYP", "program": "dft", "in_general": "The crystal is relaxed with density functional theory in a plane-wave PAW code, using B3LYP, a hybrid functional that was fitted to molecules, with a fifth of exact exchange, with spin. DFT starts from a learned potential's guess (PET-MAD or PET-OMat) where that lies near the starting structure, and from the starting structure too where the guess goes far. A few collinear magnetic orders are tried wherever a moment survives, and the relaxation keeps the starting symmetry unless such an order lowers it. All this is at 0 K, for perfectly ordered crystals, without zero-point energy, spin–orbit coupling, a Hubbard U or long-range dispersion forces. Here r²SCAN relaxes each crystal first and searches its magnetic orders. B3LYP then relaxes it again on a coarser k-mesh, and its energy is corrected to the usual mesh by the change that r²SCAN shows between the two. In HSE06, where we tested it, that leaves an error of about 2 meV per atom in an insulator, and up to 20 in a metal. Where both functionals give a crystal no moments and a gap of over 0.15 eV, and r²SCAN shows that the coarser mesh displaces its structure, that is corrected in the same way.", "caveats": ["In a magnetic alloy or element, B3LYP has several states of the d orbitals, and one of lower symmetry may lie below this one. In our tests in HSE06 one did in four of eight such metals, by 0.04 to 0.21 eV per atom."]}, "notes": ["In a magnetic alloy or element, B3LYP has several states of the d orbitals, and one of lower symmetry may lie below this one. In our tests in HSE06 one did in four of eight such metals, by 0.04 to 0.21 eV per atom.", "B3LYP began from r²SCAN's result, and ran on a coarser k-mesh. Its energy is corrected to the usual mesh by the change that r²SCAN shows between the two, which in a metal leaves it uncertain by 5 to 20 meV per atom."], "structure": {"cell": {"a": 4.009}, "sites": [["Pt", "4a", 0, 0, 0]], "relaxed_in": "B3LYP", "starting_structure": "a measured one from the Crystallography Open Database", "before_relaxation": {"space_group": "Fm-3m", "cell": {"a": 3.922}, "sites": [["Pt", "4a", 0, 0, 0]]}}, "values": {"volume_Å3_per_atom": 16.11, "density_g_per_cm3": 20.1, "formation_energy_eV_per_atom": 0.0, "band_gap_eV": 0.0, "magnetic_order": "ferromagnetic", "net_spin_moment_μB_per_formula_unit": 0.53, "largest_atomic_spin_moment_μB": 0.56}, "measured": ["Measured at an unlisted temperature: a = 3.922 Å (Ochi et al., Inorganic Chemistry, 2013; COD 4334349). The relaxed volume is 6.8% larger."], "notes_on_the_results": {"notes": ["Relaxed Pt: space group Fm-3m, 1 atom in the primitive cell, 16.11 Å³ per atom, 20.10 g/cm³", "Neighbours: Pt has 12 Pt at 2.84 Å [cuboctahedron].", "Formation energy: 0.000 eV per atom, from fcc Pt (space group Fm-3m, ferromagnetic in the lowest state that our search found in B3LYP, unlike the real metal).", "Magnetism: ferromagnetic, with a net moment of 0.53 μB per formula unit (μ₀M = 0.382 T). The moments within atomic spheres, whose radii are about 0.4 of each atom's shortest bond and so grow with it, are Pt 0.56 μB. r²SCAN gives smaller moments or none. These came from a start with parallel high spins in B3LYP, which ended 37 meV per atom below its run from r²SCAN's state, before any atom moved. Opposed spins of that size weren't tried, so they may lie lower.", "r²SCAN had relaxed the crystal to 15.29 Å³ per atom.", "Band gap (B3LYP): none, so it is a metal."]}, "run_times": {"this_calculation": ["r²SCAN single point, 12 runs: from 1 s (1 atom, 15×15×15 k-mesh, light settings) to 12 s (2 atoms, 1,728 k-points, spin-polarised, light settings) on 4 vCPUs (Intel Xeon), summing to 65 s.", "r²SCAN relaxation, 2 runs (1 atom): 5 s (18×18×18 k-mesh, 5 steps) and 8 s (24×24×24 k-mesh, 4 steps) on 4 vCPUs (Intel Xeon).", "B3LYP single point, 3 runs (1 atom, 14×14×14 k-mesh): from 29 s to 2.2 min (spin-polarised) on 16 vCPUs, summing to 3.4 min.", "B3LYP relaxation, 2 runs (1 atom, 14×14×14 k-mesh, 5 steps): 65 s and 2.7 min (spin-polarised) on 16 vCPUs.", "Together these used 2.0 vCPU-hours."]}}